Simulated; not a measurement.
{"formula": "SrYF5", "space_group": "C2/c", "property": "point defect", "of": {"defect": "Tm on Y's site"}, "method": {"name": "HSE06 supercell at one k-point, with the atoms held where r²SCAN left them after a search in PBEsol, and corrected for its size, with the 4f electrons of Tm held in the core, as many as Tm³⁺ has", "program": "VASP 6.6.1, with our DFT code for the band gap and the permittivities, and pydefect 0.10.1 for the correction", "known_error": "This sort of defect wasn't checked systematically, but donors' levels deeper than 0.1 eV were 0.3 eV from measured ones on average, and anion vacancies' 0.5 eV; any level at which the 4f shell of Tm gains or loses an electron is missing, and so is any charge that needs one."}, "notes": ["Charges from +2 to −2 were calculated, in a supercell of 56 atoms whose images lie 9.8 Å apart. There, at one mean-value k-point, away from Γ, VASP relaxed 15 defect structures with PBEsol, and then, with r²SCAN, the best at each charge that the defect held. A relaxation stops, often at its first step in the second functional, once it is predicted to gain under 4 meV more in the first or 8 meV in the second, and that gain is counted. One that runs out of steps may have up to 50 meV left. The size correction (after Kumagai and Oba) uses a static permittivity of 8 to 32 by axis.", "The 4f electrons of Tm are held in the core, so any band edge, level or trapping that they would bring is left out.", "An electron that might trap itself beside it wasn't sought. Only the nearest neighbours are listed, so longer bonds may be left out.", "The remaining notes are on the crystal's structure and ground state.", "The gap of a halide in r²SCAN is typically 25 to 35% too narrow, by our tests."], "caution": "Some of these results are doubtful; see the notes after them.", "structure": {"cell": {"a": 4.289, "b": 15.66, "c": 5.673, "beta": 93.2}, "sites": [["Sr", "4e", 0, 0.1766, 0.25], ["Y", "4e", 0, 0.4239, 0.25], ["F", "4e", 0, 0.8757, 0.25], ["F", "8f", 0.0081, 0.3106, 0.0007], ["F", "8f", 0.2354, 0.4617, 0.6028]], "relaxed_in": "r²SCAN", "starting_structure": "a calculated one, made by putting other elements into a structure from the Materials Project or the Crystallography Open Database and relaxing it with the learned potential PET-OMat"}, "values": {"host_band_gap_eV": 9.48, "stable_charges": null, "transition_levels": [{"charges": "+1/0", "above_valence_band_eV": null, "below_conduction_band_eV": null}, {"charges": "0/-1", "above_valence_band_eV": null, "below_conduction_band_eV": null}]}, "ground_state": {"method": "r²SCAN", "program": "our DFT code", "energy_above_hull_meV_per_atom": 16, "magnetic_order": "none"}, "notes_on_the_results": {"notes": ["VASP then ran HSE06 on three of the defect's structures and on the perfect cell, with the atoms held. Those are the states that were stable in r²SCAN or might become so, and the hybrid hasn't tested any other charge. The valence-band top is the perfect cell's highest level, moved by r²SCAN's step from its k-point to the true top, and the gap of 9.5 eV is HSE06's by our DFT code.", "The study in r²SCAN has these doubts. At a charge of −1, but for the move of the conduction-band bottom to HSE06's, electrons are bound hardly more deeply than in the perfect crystal, if at all, and may lie on the host. So that charge isn't counted. A hole traps itself beside it by 1.94 eV, and in the perfect crystal by 1.85 eV, so the defect hardly binds it, and the energy and levels at a charge of +1 aren't counted. Whether a charge more negative than 0 is stable isn't known, since that turns on an energy that this method can't give. The hybrid ran only on its structures, so a level beside a charge of +1 and −1 isn't settled here either.", "As the Fermi level rises through the gap, the defect's charge seems to go from +1 to 0, then −1. (+1/0) isn't settled, and came out 0.63 eV above the valence-band top and 8.85 eV below the conduction-band bottom. (0/−1) isn't settled, and came out 9.16 eV above the valence-band top and 0.33 eV below the conduction-band bottom.", "Counting from the valence-band top, the study from r²SCAN's energies, in the same gap, has (+1/0) at 1.94 eV; (0/−1) at 9.01 eV. That study's energy at a charge of +1 isn't plain r²SCAN's, whose self-interaction tends to spread a carrier. The trapped hole's energy is taken from its orbital, as calculated in the same structure without that carrier. Not all of that study's levels are settled.", "At a charge of 0, it has 8 F at 2.21 to 2.25 Å, where Y had 8 F at 2.24 to 2.27 Å. At a charge of −1, with one unpaired electron and 80% of the atoms' spin on one Y, it has 8 F at 2.19 to 2.24 Å, where Y had 8 F at 2.24 to 2.27 Å. At a charge of +1, with one unpaired electron and 94% of the atoms' spin on two F, it has 8 F at 2.15 to 2.29 Å, where Y had 8 F at 2.24 to 2.27 Å, and lies 0.3 Å off the site.", "With self-interaction taken out, the study in r²SCAN traps a hole 1.94 eV from the valence-band top, at a charge of +1. Methods can differ by half an eV or more on such a carrier, even on one structure.", "HSE06 often makes so wide a gap too narrow, by a few tenths of an eV or, in the widest, by over 2 eV, so levels may lie further from one edge or both than is given, and one just inside the true gap may be missed."]}, "run_times": {"this_property": ["Our DFT code, r²SCAN single point (14 atoms, 48 k-points): 7 s on 4 vCPUs (AMD EPYC).", "Our DFT code, HSE06 single point with band energies (14 atoms, 36 k-points, bands at 3 k-points): 39 s on 16 vCPUs (AMD EPYC).", "Our DFT code, r²SCAN single point with band energies (14 atoms, 108 k-points, bands at 4 k-points): 11 s on 4 vCPUs (AMD EPYC).", "Our DFT code, r²SCAN DFPT Γ-point phonons, permittivity and Born charges with their ground state (14 atoms, 48 k-points, further k-points of its own for the field's response): 29 s on 16 vCPUs (AMD EPYC).", "pydefect, finite-size charge corrections, 22 runs: 2 to 3 s each on 4 vCPUs, summing to 47 s.", "Its runs, timed or not, include those on the perfect crystal, and the semilocal search for the defect's structures."]}}